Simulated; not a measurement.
{"formula": "InSbS4", "space_group": "P2/m", "property": "Seebeck coefficient against doping and temperature", "of": {"carriers": "holes"}, "method": {"name": "Boltzmann equation at a constant relaxation time, on HSE06's bands with spin–orbit coupling, as our own script fitted them to its levels and r²SCAN's", "program": "The DFT code and BoltzTraP2 26.3.1", "known_error": "In our tests on 16 doped crystals with gaps under 1 eV in r²SCAN, it missed 66 measured coefficients by 20 μV/K in the median, and nine in ten by under 70."}, "notes": ["BoltzTraP2 interpolated the bands from 497 k-points that symmetry leaves distinct, and misses further points near the edges by about 2 meV.", "Each mass is that of one parabolic band with as many holes and the same conductivity or Seebeck coefficient. Those are of the holes alone, and count the undoped crystal's own among them.", "The values without an axis are for grains of all orientations side by side. In so low a symmetry the axes are the conductivity's principal ones, which are found anew at each doping and temperature.", "While one sign of carrier conducts, the coefficient depends on how the relaxation time changes with energy, and not on its length. The second set of values has scattering in proportion to the density of states, which in doped crystals missed measurements by more, nearly always falling short, and sometimes had the wrong sign.", "Doping only moves the Fermi level in the static crystal's bands, which is crude at 10²¹ per cm³. Phonon drag and polarons are left out, and whether the crystal can be so doped or so heated isn't calculated.", "The remaining notes are on the crystal's structure and ground state.", "Without spin–orbit coupling, a narrow gap in r²SCAN+rVV10 of a compound of Sb, Te, Hg or Tl can be too wide as well as too narrow."], "caution": "Some of these results are doubtful; see the notes after them.", "structure": {"cell": {"a": 6.381, "b": 3.666, "c": 5.909, "beta": 89.8}, "sites": [["In", "1a", 0, 0, 0], ["Sb", "1e", 0.5, 0.5, 0], ["S", "2m", 0.3423, 0, 0.251], ["S", "2n", 0.1817, 0.5, 0.7544]], "relaxed_in": "r²SCAN+rVV10", "starting_structure": "a calculated one from the Alexandria database"}, "values": {"net_doping_per_cm3": [1e+18, 1e+19, 1e+20, 1e+21], "seebeck_coefficient_microvolt_per_K": {"300 K": [532, 335, 152, 43], "600 K": [631, 433, 242, 105], "900 K": [642, 515, 322, 164]}, "seebeck_coefficient_with_scattering_by_density_of_states_microvolt_per_K": {"300 K": [479, 283, 107, -32], "600 K": [564, 366, 173, 4], "900 K": [482, 425, 231, 53]}, "seebeck_coefficient_by_axis_microvolt_per_K": {"best conducting": {"300 K": [532, 336, 153, 35], "600 K": [624, 426, 233, 77], "900 K": [656, 489, 294, 122]}, "second": {"300 K": [529, 332, 151, 64], "600 K": [649, 452, 265, 165], "900 K": [585, 566, 376, 231]}, "third": {"300 K": [534, 337, 153, 96], "600 K": [684, 488, 305, 218], "900 K": [635, 625, 436, 271]}}, "conductivity_over_relaxation_time_1e18_per_ohm_m_s": {"300 K": [0.037, 0.37, 3.5, 22], "600 K": [0.03, 0.3, 2.8, 18], "900 K": [0.022, 0.21, 2.0, 15]}, "conductivity_over_relaxation_time_by_axis_1e18_per_ohm_m_s": {"best conducting": {"300 K": [0.09, 0.9, 8.7, 54], "600 K": [0.072, 0.71, 6.8, 41], "900 K": [0.049, 0.47, 4.5, 31]}, "second": {"300 K": [0.013, 0.13, 1.3, 7.9], "600 K": [0.011, 0.11, 1.1, 8.3], "900 K": [0.01, 0.093, 0.91, 8.3]}, "third": {"300 K": [0.0066, 0.066, 0.64, 4.4], "600 K": [0.0061, 0.061, 0.6, 5.8], "900 K": [0.0076, 0.066, 0.66, 6.8]}}, "undoped_seebeck_coefficient_microvolt_per_K": {"600 K": -208, "900 K": -251}, "undoped_seebeck_coefficient_with_scattering_by_density_of_states_microvolt_per_K": {"600 K": -539, "900 K": -479}, "undoped_seebeck_coefficient_by_axis_microvolt_per_K": {"best conducting": {"600 K": 345, "900 K": 72}, "second": {"600 K": -899, "900 K": -611}, "third": {"600 K": -345, "900 K": -241}}, "undoped_conductivity_over_relaxation_time_1e18_per_ohm_m_s": {"600 K": 0.00014, "900 K": 0.0095}, "undoped_conductivity_over_relaxation_time_by_axis_1e18_per_ohm_m_s": {"best conducting": {"600 K": 0.00021, "900 K": 0.013}, "second": {"600 K": 0.00015, "900 K": 0.012}, "third": {"600 K": 4.9e-05, "900 K": 0.0037}}, "undoped_carriers_of_each_sign_per_cm3": {"600 K": 1800000000000000.0, "900 K": 1.5e+17}, "fermi_level_below_the_valence_band_top_eV": {"300 K": [-0.1, -0.03, 0.04, 0.21], "600 K": [-0.25, -0.13, -0.01, 0.17], "900 K": [-0.45, -0.27, -0.09, 0.12]}, "conductivity_mass_in_electron_masses": {"300 K": [0.77, 0.77, 0.8, 1.3], "600 K": [0.95, 0.95, 1.0, 1.5], "900 K": [1.3, 1.3, 1.4, 1.8]}, "seebeck_mass_in_electron_masses": {"300 K": [1.3, 1.3, 1.3, 1.4], "600 K": [1.4, 1.5, 1.5, 1.9], "900 K": [1.8, 1.8, 1.9, 2.3]}, "highest_power_factor_over_relaxation_time_1e10_W_per_m_K2_s": {"300 K": 8.2, "600 K": 21, "900 K": 41}, "doping_at_that_power_factor_per_cm3": {"300 K": 1e+20, "600 K": 4e+20, "900 K": 1e+21}, "seebeck_coefficient_at_that_power_factor_microvolt_per_K": {"300 K": 142, "600 K": 142, "900 K": 164}, "gap_of_these_bands_eV": 1.13}, "ground_state": {"method": "r²SCAN+rVV10", "program": "dft", "energy_above_hull_meV_per_atom": 66, "magnetic_order": "none"}, "notes_on_the_results": {"notes": ["The bands are r²SCAN's, corrected by a fit to HSE06's own levels at 67 k-points. Near the edges the fit misses a point that is left out of it by about 4 meV, on average.", "The bands have a gap of 1.13 eV, against a gap of 0.59 eV in r²SCAN with spin–orbit coupling.", "Within 0.3 eV of their top, the valence bands have maxima at the zone-boundary point k = (0.5, 0, 0) (one valley) and at a point near k = (0.22, 0.18, 0.13) (4 valleys, 0.23 eV lower). Here k is in the reciprocal axes of the conventional cell. Valleys with a barrier of under 15 meV between them count as one.", "The undoped crystal's own electrons and holes change the coefficient by 10 μV/K or more up to 10¹⁸ per cm³ at 900 K, and the second set's often at heavier doping and lower temperature too. Those values hang on the gap, and on giving electrons and holes the same relaxation time.", "The undoped values hang on the gap, and the coefficient above all on the assumption that electrons and holes have the same relaxation time. At 600 K they hold only for a perfect crystal, since a real one's defects can outnumber so few carriers. At 600 K the coefficient can be tens of μV/K off, since the sums count no state over 18 kT from the Fermi level. At 300 K the gap is too wide for the sums to give them.", "The highest power factor is sought among the dopings of 10¹⁷ to 10²¹ per cm³ that give the coefficient the carriers' own sign, and leave the Fermi level within 0.5 eV of the gap. At 900 K it is still rising at one of those limits."]}, "run_times": {"this_property": ["r²SCAN single point, 2 runs (6 atoms): 7 s (72 k-points) and 11 s (280 k-points) on 4 vCPUs (AMD EPYC).", "r²SCAN single point with band energies (6 atoms, 168 k-points, bands at 253 k-points): 6 s on 16 vCPUs (AMD EPYC).", "r²SCAN single point with band energies, 2 runs (6 atoms, 168 k-points): 6 s (bands at 39 k-points) and 7 s (bands at 10 k-points) on 4 vCPUs (AMD EPYC).", "r²SCAN+SOC single point with band energies, 5 runs (6 atoms, 144 k-points): from 6 s (bands at 20 k-points) to 21 s (bands at 252 k-points) on 16 vCPUs (AMD EPYC), summing to 59 s.", "Gaussian-process model of a hybrid's correction to the bands, 3 runs: 2 to 3 s each on 4 vCPUs (AMD EPYC), summing to 8 s.", "HSE06+SOC single point with band energies, 2 runs (6 atoms, 54 k-points, light settings): 78 s (bands at 20 k-points) and 97 s (bands at 27 k-points) on 16 vCPUs.", "BoltzTraP2, band interpolation and Boltzmann transport (6 atoms, 8 bands, 497 irreducible k-points): 8 s on 4 vCPUs (AMD EPYC).", "BoltzTraP2, band interpolation and search for valleys (6 atoms, 8 bands, 497 irreducible k-points): 5 s on 4 vCPUs (AMD EPYC).", "Together these used 67 vCPU-minutes."]}}